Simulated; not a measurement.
{"property": "capture of carriers at a defect's level", "host": "bixbyite In₂O₃", "formula": "In2O3", "space_group": "Ia-3", "defect": "Ru on a site of In", "symbol": "Ru_In", "level": "(+2/+1)", "lies_on": "site 1 of In's 2 kinds (6 O at a mean 2.18 Å in the crystal)", "series": ["Capture at the levels of Ru_In in bixbyite In₂O₃", "Capture at the (+2/+1) level of Ru_In in bixbyite In₂O₃, alone and with a neighbouring defect", "Capture at the (+2/+1) level of defects on a site of In in bixbyite In₂O₃", "Capture at the (+2/+1) level of Ru on a cation's site, in several hosts"], "method": "Every value is calculated by DFT, and not measured, in our plane-wave PAW DFT code. Each is under its method's name: the screened hybrid HSE06; DD-r²SCAN, which is r²SCAN with a share of 1/ε∞ = 0.232 of unscreened exact exchange; the middle-range hybrid HISS; or plain r²SCAN, whose gap is too narrow. The cell has 160 sites, on r²SCAN's lattice, with one mean-value k-point and smooth cutoffs centred on 510 eV (HSE06 and HISS) and 540 eV (DD-r²SCAN and r²SCAN). Each charge's start came from a search of many sites, shapes and spins in r²SCAN and HSE06. HSE06 relaxed those starts. To find two states that a downhill path joins, one charge's structure is then given the other charge and relaxed. Each method relaxed both states at those spins, and followed each along the line through the minima, with closed shells kept unpolarised. Lower electronic states were searched for at both minima's structures, and not at the other points. The points take a looser SCF tolerance than the default, which moved a test's energy by under 0.2 meV. Where the carrier leaves its orbital on the defect, the difference of the two curves is extended as a straight line. Levels have Kumagai and Oba's correction (Phys. Rev. B 89, 195205), and count from that method's own band edges. The ions beyond the cell are added, as a second vibration that a point charge displaces, to the relaxation energies, Huang–Rhys factors, light, barriers and cross-sections. Cross-sections follow Alkauskas, Yan and Van de Walle (Phys. Rev. B 90, 075202), on each method's anharmonic curves. All take HSE06's electron–phonon coupling with the bands within 26 meV of the edge, uncorrected for the cell's charge, and a point charge's Sommerfeld factor at HSE06's harmonic mean mass. That analysis is by our own code. There is no spin–orbit coupling, dispersion term, vibrational entropy or narrowing of the gap by vibrations.", "lab_check": {"result": "This kind missed most of the marks that were set before it was compared with measurements. Only its levels passed. The figures are HSE06's, mostly for Si, Ge and GaN, and no gate oxide or silicon nitride was checked.", "levels": "Passed in HSE06 and DD-r²SCAN, and missed in the other two. 55 of 57 were found, and missed by 0.13 eV on average (10% of the gap), and by up to 0.67. DD-r²SCAN's missed by 0.13, HISS's by 0.18 and r²SCAN's by 0.28. Differences within a host missed by 0.14 eV, which is 90% of their mean size, though those over 0.2 eV had the right sign in 93% of pairs. The only three in oxides (Ga₂O₃ and ZnO) were all about 0.4 eV too shallow (34 to 71% of their depth). HSE06's gaps of GaN and AlN are 8% too narrow, and the other hybrids' 5 to 16% too wide. Oxides' gaps may be further off.", "relaxation_energies": "Missed. 20 were too large by 0.17 eV on average (53% of the measured mean), as an offset and not a factor, and the other hybrids' were larger still. In GaN about 0.07 eV of that comes from how the measured ones are defined. Changes within a host were good to 28%, and those over 0.1 eV had the right sign in 96% of pairs. Ten phonon energies were 37% too low, largely as they leave out the ions beyond the cell.", "light": "Missed. All 16 energies were too low, by 0.45 eV on average (17%; DD-r²SCAN's missed by 12% and HISS's by 11%) and by up to 1.3 in ZnO, though changes over 0.2 eV within a host all had the right sign. Ten widths in GaN were within 11% on average, but their order was unreliable.", "cross_sections": "Missed badly. 30 of 44 got a value. The 16 that release under three times their relaxation energy were off by a median factor of 10, and by up to 10⁵. The other 14 were off by a median factor of about 6,000, and by up to 10¹⁰ or more, nearly all too low, as were all 7 at attractive centres.", "barriers": "Missed. The cross-sections' own had a value for only 11, which missed by 0.02 eV on average, or as much as their size. Of the 16 classical barriers on the curves, 8 were under 0.1 eV, and the rest were 0.12 to 2.3 eV. So a high barrier or a small cross-section here doesn't show that the real capture is slow."}, "known_error": "A random sample, of 69 levels of 25 defects, was repeated in HSE06 in a cell about twice as large, at one k-point. In gaps over 2 eV the levels moved by 0.3% of the gap on average, the relaxation energies by 1.5% of their mean and the barriers by 5% of theirs. In narrower gaps those were 1.3%, 7% and 27%, the last mostly in a few cases. Cross-sections typically moved under twofold, but at worst by over 10⁵ (in Ge). By the later, fuller set of those repeats, about one in nine distances between the minima, and one in seven Huang–Rhys factors, moved by 10% or more. Searching 26 crossings in all coordinates changed their barriers by about 20% of their mean, and lowered 5 by over 0.1 eV. In a small cell, VASP's HSE06 repeated 172 sums of the two relaxation energies to 0.3% of their mean in the wider gaps, and to 0.5% in the narrower. In one more it ended in another electronic state, and was 55% higher. A barrier that rests on an extended curve is rough. Searching 47 defects again, with three times the random moves, found a state that was over 0.1 eV lower at 5 of their 154 stable charges (3%), all in oxides.", "definitions": "Q is the mass-weighted distance along the straight line from the higher charge's minimum (x = 0) to the lower's (x = 1). A charge's relaxation energy is its energy at the other's structure above its own minimum. Its phonon energy is from the cell's curvature along Q about that minimum, and its Huang–Rhys factor counts the phonons in its relaxation. A barrier on the curves is the least classical energy at which the two states meet, with the carrier at its band's edge. Tunnelling or a crossing off the line can make a real activation energy far lower, and a repulsive centre's field adds to it. Marcus's is (released − λ)²/4λ, for the mean relaxation energy λ, where the two are within twofold. A capture is inverted if it releases more than the final charge's relaxation energy. Light's energies are vertical ones, between the level and that band's edge. They're given where they lie in the gap and both charges keep the carrier on the defect, and don't show that it glows. A width is at half height, for a Gaussian. It takes one vibration along the line for all those in the cell, and so is narrower than they would give wherever soft and stiff ones both take part. A cross-section is for direct capture by many phonons alone, into one final structure, and is the coefficient over √(3kT/m), with the density-of-states mass. It leaves out capture through excited or hydrogen-like states, other vibrations, Auger capture and light, so a real one can be far larger. The carrier is taken to be in its band, though many oxides trap holes by themselves. A host's atom between the sites, with an empty site beside it, has sometimes just swung aside by about 1 Å, with its bonds whole. A small v is a vacancy.", "notes_with_values_in_HSE06_unless_they_name_another_method": ["In this host HSE06 traps a hole with no defect, about 0.12 eV from its band's edge. So a defect binds one only by as much as its level is deeper than that."], "band_gap_eV": {"HSE06": 2.6, "DD-r²SCAN": 3.52, "HISS": 3.55, "r²SCAN": 1.67}, "level_above_valence_band_eV": {"HSE06": 1.34, "DD-r²SCAN": 1.79, "HISS": 1.53, "r²SCAN": 0.96}, "distance_between_the_minima_u½Å": {"HSE06": 1.49, "DD-r²SCAN": 1.5, "HISS": 1.56, "r²SCAN": 1.35}, "longest_move_of_an_atom_Å": {"HSE06": 0.1, "DD-r²SCAN": 0.1, "HISS": 0.1, "r²SCAN": 0.09}, "part_of_each_relaxation_energy_from_ions_beyond_the_cell_eV": 0.22, "states": [{"charge": 2, "net_spin_μB": 3, "structure_in_HSE06": "One Ru lies on a 6-fold site of In, with 6 O at 1.96 to 1.97 Å.", "relaxation_energy_eV": {"HSE06": 0.72, "DD-r²SCAN": 0.76, "HISS": 0.82, "r²SCAN": 0.61}, "phonon_energy_meV": {"HSE06": 44, "DD-r²SCAN": 46, "HISS": 46, "r²SCAN": 43}, "Huang_Rhys_factor": {"HSE06": 14.0, "DD-r²SCAN": 15.0, "HISS": 16.0, "r²SCAN": 12.0}}, {"charge": 1, "net_spin_μB": 2, "structure_in_HSE06": "One Ru lies on a 6-fold site of In, with 6 O at 1.97 to 2.05 Å.", "relaxation_energy_eV": {"HSE06": 0.72, "DD-r²SCAN": 0.76, "HISS": 0.83, "r²SCAN": 0.6}, "phonon_energy_meV": {"HSE06": 44, "DD-r²SCAN": 45, "HISS": 46, "r²SCAN": 42}, "Huang_Rhys_factor": {"HSE06": 15.0, "DD-r²SCAN": 15.0, "HISS": 16.0, "r²SCAN": 12.0}}], "electron_capture": {"reaction": "Ru_In(+2) + e⁻ → Ru_In(+1)", "centre": "attractive", "energy_released_eV": {"HSE06": 1.27, "DD-r²SCAN": 1.73, "HISS": 2.02, "r²SCAN": 0.71}, "barrier_rests_on_an_extended_curve_in": "HISS and r²SCAN", "barrier_on_the_curves_eV": {"r²SCAN": 0.0}, "Marcus's_barrier_eV": {"HSE06": 0.11, "DD-r²SCAN": 0.31, "HISS": 0.43, "r²SCAN": 0.0}, "emitted_light_eV": {"HSE06": 0.55, "DD-r²SCAN": 0.97, "HISS": 1.19, "r²SCAN": 0.1}, "its_width_at_0_K_eV": {"DD-r²SCAN": 0.46, "HISS": 0.48}, "absorbed_light_that_frees_the_carrier_eV": {"HSE06": 1.98, "DD-r²SCAN": 2.49, "HISS": 2.83, "r²SCAN": 1.31}, "doubts_on_the_cross_section": "With the coupling at Ru_In(+2) instead, HSE06 gives 4.6e-17 cm². An attractive centre often captures much faster through its hydrogen-like states.", "direct_multiphonon_cross_section_at_300_K_cm²": {"HSE06": 1.8e-15, "DD-r²SCAN": 1.8e-17, "HISS": 1.4e-18, "r²SCAN": 1.9e-14}, "its_range_among_the_hybrids_in_decades": 3.1, "in_HSE06": {"coupling_eV_per_u½Å": 0.022, "coupling_taken_at": "Ru_In(+1)", "Sommerfeld_factor_at_300_K": 14.0, "coefficient_at_300_K_cm³_per_s": 4.4e-08, "cross_section_cm²": {"150 K": 2.1e-15, "450 K": 1.9e-15}, "its_activation_energy_near_300_K_eV": 0.0}}, "hole_capture": {"reaction": "Ru_In(+1) + h⁺ → Ru_In(+2)", "centre": "repulsive", "energy_released_eV": {"HSE06": 1.34, "DD-r²SCAN": 1.79, "HISS": 1.53, "r²SCAN": 0.96}, "barrier_on_the_curves_eV": {"r²SCAN": 0.06}, "Marcus's_barrier_eV": {"HSE06": 0.13, "DD-r²SCAN": 0.35, "HISS": 0.15, "r²SCAN": 0.05}, "emitted_light_eV": {"HSE06": 0.62, "DD-r²SCAN": 1.03, "HISS": 0.71, "r²SCAN": 0.35}, "its_width_at_0_K_eV": {"HSE06": 0.45, "DD-r²SCAN": 0.46, "HISS": 0.48}, "absorbed_light_that_frees_the_carrier_eV": {"HSE06": 2.06, "DD-r²SCAN": 2.55, "HISS": 2.36, "r²SCAN": 1.57}, "doubts_on_the_cross_section": "A point charge overstates the repulsion of so heavy or weakly screened a carrier.", "direct_multiphonon_cross_section_at_300_K_cm²": {"HSE06": 1.5e-22, "DD-r²SCAN": 1.3e-24, "HISS": 9.1e-23, "r²SCAN": 9.6e-22}, "its_range_among_the_hybrids_in_decades": 2.1, "in_HSE06": {"coupling_eV_per_u½Å": 0.0082, "coupling_taken_at": "Ru_In(+2)", "Sommerfeld_factor_at_300_K": 3.1e-06, "coefficient_at_300_K_cm³_per_s": 7.9e-16, "cross_section_cm²": {"150 K": 1.8e-24, "450 K": 1.6e-21}, "its_activation_energy_near_300_K_eV": 0.16}}, "agreement_between_methods": {"the_level_lies": {"in the gap's upper half": "HSE06, DD-r²SCAN and r²SCAN", "in the gap's lower half": "HISS"}, "the_lower_barrier_on_the_curves_is": {"neither, within 0.05 eV or both too high": "HSE06 and DD-r²SCAN", "the hole's": "HISS", "the electron's": "r²SCAN"}, "the_electron's_capture_is": {"inverted": "HSE06, DD-r²SCAN, HISS and r²SCAN"}, "the_hole's_capture_is": {"inverted": "HSE06, DD-r²SCAN, HISS and r²SCAN"}, "range_of_λ_among_the_hybrids_as_percent_of_its_mean": 14}, "atoms_in_HSE06": {"orbital_that_takes_the_carrier": "By Löwdin's projections at x = 0.5 and one k-point, which can make like atoms differ, it has 70% on Ru1 (mostly d), and 1% on the half of the atoms that is furthest from the defect.", "bonds_and_near_distances_that_change_most_Å_from_+2_to_+1": ["O3–Ru1 1.965 → 2.049", "O5–Ru1 1.965 → 2.050", "In1–O1 2.330 → 2.246", "In2–O6 2.329 → 2.246", "O1–Ru1 1.964 → 2.046", "O6–Ru1 1.966 → 2.046"], "columns": "atom | place at x = 0, in Å from the defect's middle | move to x = 1, in Å | moments at x = 0 and 1, in μB | Bader charges likewise", "nearest_atoms": ["Ru1 | 0.00 0.00 0.00 | 0.00 0.00 0.00 | 2.15 1.60 | 2.24 1.95", "O1 | 1.29 1.25 -0.80 | 0.05 0.02 -0.08 | 0.10 0.02 | -1.18 -1.22", "O2 | -1.25 0.80 -1.29 | 0.00 0.02 0.00 | 0.10 0.10 | -1.18 -1.21", "O3 | 0.80 -1.29 -1.25 | 0.08 -0.03 -0.05 | 0.10 0.01 | -1.18 -1.23", "O4 | 1.25 -0.80 1.29 | 0.00 -0.02 0.00 | 0.10 0.10 | -1.18 -1.21", "O5 | -0.80 1.29 1.25 | -0.08 0.03 0.05 | 0.10 0.01 | -1.19 -1.23", "O6 | -1.29 -1.25 0.80 | -0.05 -0.02 0.08 | 0.10 0.02 | -1.19 -1.22", "In1 | 2.19 0.01 -2.55 | -0.01 0.00 0.02 | 0.01 0.00 | 1.97 1.97", "In2 | -2.19 -0.01 2.55 | 0.01 0.00 -0.02 | 0.01 0.00 | 1.97 1.97"]}, "curves_in_HSE06": {"columns": "x | Q in u½Å | the cell's energy in eV above its own minimum, of Ru_In(+2) | of Ru_In(+1). Brackets mark a point that the curve leaves out, as one charge's electrons are changing their state there or before it, and a dash one that wasn't obtained.", "points": ["-2.11 | -3.15 | 2.617 | –", "-1.58 | -2.36 | 1.414 | (2.860)", "-1.06 | -1.58 | 0.611 | 2.096", "-0.52 | -0.78 | 0.147 | 1.130", "0.00 | 0.00 | 0.000 | 0.495", "0.25 | 0.37 | 0.032 | 0.283", "0.50 | 0.75 | 0.126 | 0.127", "0.75 | 1.12 | 0.281 | 0.032", "1.00 | 1.49 | 0.495 | 0.000", "1.53 | 2.27 | 1.128 | 0.140", "2.09 | 3.12 | 2.070 | 0.598", "2.67 | 3.98 | (2.984) | 1.397", "3.29 | 4.90 | – | 2.597"]}, "host_crystal": {"primitive_cell_Å": ["5.0785 5.0785 5.0785", "5.0785 -5.0785 -5.0785", "-5.0785 5.0785 -5.0785"], "supercell_matrix": [[-1, 1, 0], [-1, -1, -2], [-1, -2, -1]], "nearest_image_Å": 14.4, "means_over_directions_in_r²SCAN": {"optical_permittivity": 4.31, "static_permittivity": 10.5, "mean_longitudinal_optical_phonon_meV": 70}, "masses_of_one_band_and_valley_in_HSE06": {"electron": {"density_of_states": 0.22, "harmonic_mean": 0.22}, "hole": {"density_of_states": 5.0, "harmonic_mean": 4.4}}}, "run_times": ["HSE06 relaxation and search for lower electronic states in our DFT code, 3 runs (160 atoms): 39 to 58 s each on one H100.", "HSE06 in our DFT code: both charges' relaxations, the points of both curves, and the searches for lower electronic states (160 atoms): 333 s on one H100.", "HSE06 relaxation of the perfect supercell, and band edges in the primitive cell, in our DFT code (160 atoms): 18 s on one H200.", "HSE06 electron–phonon couplings with the band edges in our DFT code (160 atoms): 331 s on one H100.", "DD-r²SCAN in our DFT code: both charges' relaxations, the points of both curves, and the searches for lower electronic states (160 atoms): 426 s on one H100.", "DD-r²SCAN relaxation of the perfect supercell, and band edges in the primitive cell, in our DFT code (160 atoms): 17 s on one H100.", "HISS in our DFT code: both charges' relaxations, the points of both curves, and the searches for lower electronic states (160 atoms): 437 s on one H100.", "HISS relaxation of the perfect supercell, and band edges in the primitive cell, in our DFT code (160 atoms): 38 s on one H200.", "r²SCAN in our DFT code: both charges' relaxations, the points of both curves, and the searches for lower electronic states (160 atoms): 1,467 s on 32 vCPUs (AMD EPYC 9755).", "r²SCAN relaxation of the perfect supercell, and band edges in the primitive cell, in our DFT code (160 atoms): 28 s on 32 vCPUs (AMD EPYC)."]}